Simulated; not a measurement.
{"formula": "Fe2TiSn", "space_group": "Fm-3m", "property": "orbital make-up of the electronic states", "method": {"name": "r²SCAN, with Löwdin's projections of the states", "program": "our DFT code", "known_error": "In our tests on 61 crystals, our DFT code and VASP agreed within 0.05 eV on a centre and 1 point on a share nine times in ten, but another choice of orbitals often changes a share by 10 to 60% of itself, and typically moves a centre by 0.1 eV, or by 0.3 for an early metal's d and 0.7 for a metal's p."}, "notes": ["Our DFT code projects the states on free atoms' orbitals, made orthogonal by Löwdin's method, and our own script averages over energy, so counts and shares are approximate.", "A shell's centre is the mean energy of the middle 80% of its filled states, over all its element's atoms, and its marks are the means around their 10% and 90% points. Its count includes its share of the bonds, so a formally empty shell has one too.", "Energies are from the Fermi level, and states are counted down to −12 eV, or −17 for Ti 3d, Sn 5s and Sn 5p. A shell may have gaps between its marks, so its centre is a mean and needn't be a level. Weight in a distant band can pull a mark far out, and the centre too.", "Densities of states are of both spins, and are converged to about 5%, except beside narrow peaks and in dips. Those at the Fermi level are averaged over about 0.1 eV, so beside a steep edge they take in its tail.", "The rest of the states lies in shells that aren't named, such as most elements' outer s, or in no orbital, as between the atoms. Most metals' empty p shells aren't projected on, so their neighbours' counts and shares take in part of that weight.", "These states are calculated without spin–orbit coupling, which would split Sn 5p.", "The remaining notes are on the crystal's structure and ground state.", "r²SCAN puts the magnetic metals Cr, Fe and Co too low in energy beside many of their compounds, so one that has been made can seem unstable, most of all where that element is among its competing phases.", "r²SCAN can give a metal moments that are too large, or that the real one lacks, and can choose the wrong order."], "caution": "The crystal's structure or ground state is in some doubt; see the notes after the results.", "structure": {"cell": {"a": 6.133}, "sites": [["Fe", "8c", 0.25, 0.25, 0.25], ["Ti", "4a", 0, 0, 0], ["Sn", "4b", 0.5, 0.5, 0.5]], "relaxed_in": "r²SCAN", "starting_structure": "a measured one from the Crystallography Open Database"}, "values": {"filled_shells": {"Fe 3d": {"electrons_per_atom": 6.9, "centre_eV": -1.97, "lower_mark_eV": -3.7, "upper_mark_eV": -0.5}, "Ti 3d": {"electrons_per_atom": 3.0, "centre_eV": -1.65, "lower_mark_eV": -4.5, "upper_mark_eV": -0.4}, "Sn 5s": {"electrons_per_atom": 1.3, "centre_eV": -8.69, "lower_mark_eV": -9.9, "upper_mark_eV": -5.2}, "Sn 5p": {"electrons_per_atom": 3.3, "centre_eV": -3.78, "lower_mark_eV": -5.7, "upper_mark_eV": -1.4}}, "states_at_the_fermi_level_per_eV_per_atom": 0.55, "mean_states_per_eV_per_atom_in_ranges_from_the_fermi_level": {"−1.5 to 0 eV": 1.31, "−0.3 to 0 eV": 0.9, "0 to 0.3 eV": 0.45, "0 to 1.5 eV": 0.49}, "shares_at_the_fermi_level_percent": {"Fe 3d": 75, "Ti 3d": 15, "Sn 5p": 4, "the rest": 5}, "states_at_the_fermi_level_per_eV_per_atom_of_its_element": {"Fe 3d": 0.83, "Ti 3d": 0.32, "Sn 5s": 0.008, "Sn 5p": 0.093}}, "ground_state": {"method": "r²SCAN", "program": "our DFT code", "energy_above_hull_meV_per_atom": 69, "magnetic_order": "antiferromagnetic"}, "notes_on_the_results": {"notes": ["Within 1.5 eV of the Fermi level the density of states, per eV and atom and averaged over about 0.1 eV, is highest (2.01) at −1.00 eV. It stays above half of that from −1.43 to −0.88 eV. Within 1.5 eV of the Fermi level it is lowest (0.33) at +0.55 eV.", "The remaining notes are on the crystal's structure and ground state.", "In its magnetic order, a distortion strains the crystal by up to 1.1%, which is averaged out in the structure that is given."]}, "run_times": {"this_property": ["Our DFT code, r²SCAN single point with density of states (8 atoms, 384 k-points, 2,475-point k-mesh for the density of states, spin-polarised): 33 s on 16 vCPUs (AMD EPYC)."]}}